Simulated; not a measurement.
{"formula": "YMg7Ni5", "space_group": "Imm2", "property": "optical response and colour of a metal", "method": {"name": "r²SCAN", "program": "dft", "known_error": "In our tests on 21 metals, its reflectance near 633 nm missed the measured one by 4 percentage points in the median, but by 19 to 28 in copper, TiN and AuAl₂, and in an earlier test by 38 in VN."}, "notes": ["The spectrum is that of independent particles, without local fields or spin–orbit coupling. The free electrons' damping isn't calculated, but taken as 0.1 eV. The transitions between bands are smeared by 0.1 eV, and their lifetimes, which would smooth peaks and dips, are left out.", "A reflectance is a flat surface's at normal incidence, and the colour is that of its mirror reflection in daylight. They and ε are means over polarisations. The film is free-standing and has that mean ε, and the sunlight is AM1.5G. The sphere is far smaller than the wavelength, and a value for a range is a mean over photon energy. The dip is the lowest clear local minimum from 390 to 750 nm, and its place is only rough.", "The lowest plasmon is taken as the first energy at which ε₁ rises through zero with an ε₂ under 2, or under 5 if that zero is sharp. The strongest peak of energy loss can lie far higher. Over 8 eV ε₁ often grazes zero, so the plasmon can be many eV wide, and another zero could have counted. Its energy hasn't been tested against measurement."], "structure": {"cell": {"a": 5.269, "b": 8.972, "c": 9.057}, "sites": [["Y", "2a", 0, 0, 0], ["Mg", "2a", 0, 0, 0.3137], ["Mg", "2a", 0, 0, 0.6402], ["Mg", "2b", 0, 0.5, 0.2158], ["Mg", "4d", 0, 0.2966, 0.4524], ["Mg", "4d", 0, 0.3382, 0.9272], ["Ni", "2b", 0, 0.5, 0.6718], ["Ni", "8e", 0.241, 0.2376, 0.1895]], "relaxed_in": "r²SCAN", "starting_structure": "a calculated one from the Alexandria database"}, "values": {"unscreened_plasma_energy_of_free_electrons_eV": 3.6, "least_unscreened_plasma_energy_over_polarisations_eV": 2.8, "polarisation_of_plasmon_and_onset": "along c", "lowest_plasmon_eV": 12.1, "interband_onset_eV": null, "reflectance_percent": {"450 nm": 55, "550 nm": 53, "633 nm": 60, "650 nm": 61}, "permittivity_at_633_nm": {"ε1": -6.8, "ε2": 15}, "dip_in_reflectance": {"wavelength_nm": 520, "reflectance_percent": 52}, "interband_ε2": {"0.5 eV": 104, "0.75 eV": 54, "1 eV": 32, "1.25 eV": 26, "1.5 eV": 22, "2 eV": 15, "3 eV": 13, "5 eV": 4.6}, "plasmonic_quality_−ε1/ε2_at_633_nm": 0.44, "colour_CIELAB": {"L*": 79, "a*": 5, "b*": 0, "C*": 5}, "sunlight_absorbed_by_an_opaque_piece_percent": 35, "daylight_through_a_10_nm_film_percent": 30, "width_of_hyperbolic_range_eV": 0.0, "absorption_of_a_small_sphere_in_water_um2_per_um3": {"400 to 700 nm": 18, "700 to 1350 nm": 5.0}, "mean_interband_ε2_from_800_to_2500_nm": 42}, "ground_state": {"method": "r²SCAN", "program": "dft", "energy_above_hull_meV_per_atom": 78, "magnetic_order": "none"}, "notes_on_the_results": {"notes": ["The free electrons' plasma energy is 3.60 eV (2.8 along a, 3.6 along b and 4.3 along c). The plasmon is given for light polarised along c, where the crystal conducts best. With the transitions between bands, the lowest plasmon lies at 12.10 eV, where that polarisation's ε₁ rises through zero and ε₂, with the free electrons' part, is 0.72.", "For light polarised along c, the ε₂ of the transitions between bands is already over 1 at 0.3 eV, the lowest energy that is looked at, so no onset is given. A clear window, in which it stays under 1 just above the plasmon, is looked for only where the plasmon lies under 5 eV.", "The absorption of a small sphere of it in water has no strong, clear peak between 0.5 and 5 eV, but rises to 116 μm² per μm³ by 5 eV. The sphere's plasmon needs ε₁ near −3.5 and a small ε₂."]}, "run_times": {"this_property": ["r²SCAN single point with independent-particle optics (13 atoms, 320 k-points, 80-point k-mesh for the optics, 181 bands, k·p interpolation between the k-points): 3.0 min on 4 vCPUs (Intel Xeon)."]}}